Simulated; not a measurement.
{"formula": "ZnSiO3", "space_group": "C2/c", "property": "point defect", "of": {"defect": "interstitial H"}, "method": {"name": "DD-RSH-CAM supercell at one k-point, with the atoms held where r²SCAN left them after a search in PBEsol, and corrected for its size", "program": "VASP 6.6.1, with our DFT code for the band gap and the permittivities, and pydefect 0.10.1 for the correction", "known_error": "Hydrogen's levels were 0.13 eV from measured ones on average in eight semiconductors, though in wide gaps it came out deep where a shallow state is also seen."}, "notes": ["Charges from +1 to −1 were calculated, in a supercell of 80 atoms whose images lie 9.8 Å apart. There, at one mean-value k-point, away from Γ, VASP relaxed twelve defect structures with PBEsol, and then, with r²SCAN, the best at each charge that the defect held. A relaxation stops, often at its first step in the second functional, once it is predicted to gain under 4 meV more in the first or 8 meV in the second, and that gain is counted. One that runs out of steps may have up to 50 meV left. The size correction (after Kumagai and Oba) uses a static permittivity of 6.1 to 9.9 by axis.", "VASP then ran DD-RSH-CAM on four of the defect's structures and on the perfect cell, with the atoms held. Those are the states that were stable in r²SCAN or might become so, and the hybrid hasn't tested any other charge. The valence-band top is the perfect cell's highest level, moved by r²SCAN's step from its k-point to the true top, and the gap of 7.8 eV is DD-RSH-CAM's by our DFT code. DD-RSH-CAM's share of exact exchange falls from 100% at short range to 33% at long range, which is the inverse of the crystal's electronic permittivity, and is half way between at 0.3 Å.", "Only its likeliest places were calculated, so a lower one may have been missed. Only the nearest neighbours are listed, so longer bonds may be left out.", "In our tests on nine oxides of Zn, Cd or main-group metals, DD-RSH-CAM's gap was always wider than the measured one, by 0.7 eV on average. So this gap may be too wide, and levels may lie nearer one edge or both than is given.", "The remaining notes are on the crystal's structure and ground state.", "The measured crystal that matches it was made under high pressure, and may be only metastable at normal pressure.", "The gap in r²SCAN is typically 20 to 30% too narrow, by our tests."], "structure": {"cell": {"a": 9.8, "b": 9.204, "c": 5.294, "beta": 111.72}, "sites": [["Zn", "4e", 0, 0.109, 0.25], ["Zn", "4e", 0, 0.766, 0.25], ["Si", "8f", 0.1976, 0.4154, 0.2334], ["O", "8f", 0.1207, 0.2606, 0.1253], ["O", "8f", 0.1231, 0.0865, 0.644], ["O", "8f", 0.1448, 0.4735, 0.4737]], "relaxed_in": "r²SCAN", "starting_structure": "a measured one from the Crystallography Open Database"}, "values": {"host_band_gap_eV": 7.83, "stable_charges": [1, -1], "transition_levels": [{"charges": "+1/-1", "above_valence_band_eV": 6.11, "below_conduction_band_eV": 1.71}]}, "ground_state": {"method": "r²SCAN", "program": "our DFT code", "energy_above_hull_meV_per_atom": 28, "magnetic_order": "none"}, "notes_on_the_results": {"notes": ["As the Fermi level rises through the gap, the defect's charge goes from +1 to −1. (+1/−1) lies 6.11 eV above the valence-band top and 1.71 eV below the conduction-band bottom. It takes more than one electron at once (negative U), and there the charge 0 lies 1.11 eV higher.", "Counting from the valence-band top, the study from r²SCAN's energies, in HSE06's gap of 5.5 eV, has (+1/−1) at 4.35 eV. That puts (+1/−1) 1.19 eV below HSE06's conduction-band bottom.", "At a charge of +1, it has 1 O at 0.99 Å. At a charge of −1, it has 1 Si at 1.66 Å and 1 Zn at 1.80 Å."]}, "run_times": {"this_property": ["Our DFT code, r²SCAN DFPT permittivity and Born charges with their ground state (20 atoms, 45 k-points, further k-points of its own for the field's response): 31 s on 4 vCPUs (Intel Xeon 6975P-C).", "Our DFT code, RPA@r²SCAN dielectric matrix at one q-point with its ground state (20 atoms, 3 k-points, 925 empty bands, 150 eV screening cutoff): 18 s on 16 vCPUs (AMD EPYC).", "Our DFT code, DD-RSH-CAM single point (20 atoms, 24 k-points): 57 s on 16 vCPUs (AMD EPYC).", "Our DFT code, DD-RSH-CAM's screened stand-in single point with band energies (20 atoms, 24 k-points, bands at 1 k-point): 50 s on 16 vCPUs (AMD EPYC).", "Our DFT code, r²SCAN single point (20 atoms, 45 k-points): 14 s on 4 vCPUs (Intel Xeon Platinum 8259CL).", "Our DFT code, HSE06 single point with band energies (20 atoms, 24 k-points, bands at 1 k-point): 40 s on 16 vCPUs (AMD EPYC).", "Our DFT code, r²SCAN single point with band energies (20 atoms, 90 k-points, bands at 4 k-points): 15 s on 4 vCPUs (AMD EPYC).", "Our DFT code, r²SCAN DFPT Γ-point phonons, permittivity and Born charges with their ground state (20 atoms, 45 k-points, further k-points of its own for the field's response): 4 s on one H100 GPU.", "pydefect, finite-size charge corrections, 18 runs: 2 to 3 s each on 4 vCPUs (AMD EPYC), summing to 46 s.", "Its runs, timed or not, include those on the perfect crystal, and the semilocal search for the defect's structures."]}}